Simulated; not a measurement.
{"formula": "La2NiPd3Sn4", "space_group": "P-4m2", "property": "orbital make-up of the electronic states", "method": {"name": "r²SCAN, with Löwdin's projections of the states", "program": "our DFT code", "known_error": "In our tests on 61 crystals, our DFT code and VASP agreed within 0.05 eV on a centre and 1 point on a share nine times in ten, but another choice of orbitals often changes a share by 10 to 60% of itself, and typically moves a centre by 0.1 eV, or by 0.3 for an early metal's d and 0.7 for a metal's p."}, "notes": ["Our DFT code projects the states on free atoms' orbitals, made orthogonal by Löwdin's method, and our own script averages over energy, so counts and shares are approximate.", "A shell's centre is the mean energy of the middle 80% of its filled states, over all its element's atoms, and its marks are the means around their 10% and 90% points. Its count includes its share of the bonds, so a formally empty shell has one too.", "Energies are from the Fermi level, and states are counted down to −12 eV, or −17 for La 5d, Sn 5s and Sn 5p. A shell may have gaps between its marks, so its centre is a mean and needn't be a level. Weight in a distant band can pull a mark far out, and the centre too.", "Densities of states are of both spins, and are converged to about 5%, except beside narrow peaks and in dips. Those at the Fermi level are averaged over about 0.1 eV, so beside a steep edge they take in its tail.", "The rest of the states lies in shells that aren't named, such as most elements' outer s, or in no orbital, as between the atoms. Most metals' empty p shells aren't projected on, so their neighbours' counts and shares take in part of that weight.", "The d shell of La is wide enough to take in part of the neighbours' states, so its weight in the filled states and at the Fermi level can be too high.", "The f shell of La is empty in the free atom, so its count is mixed in from other states, and its weight in the filled states and at the Fermi level depends much on the projection.", "These states are calculated without spin–orbit coupling, which would split Sn 5p."], "structure": {"cell": {"a": 4.574, "c": 10.636}, "sites": [["La", "2g", 0, 0.5, 0.2398], ["Ni", "1a", 0, 0, 0], ["Pd", "1b", 0.5, 0.5, 0], ["Pd", "2g", 0, 0.5, 0.6333], ["Sn", "1c", 0.5, 0.5, 0.5], ["Sn", "1d", 0, 0, 0.5], ["Sn", "2g", 0, 0.5, 0.8809]], "relaxed_in": "r²SCAN", "starting_structure": "a calculated one from the Alexandria database"}, "values": {"filled_shells": {"La 5d": {"electrons_per_atom": 2.1, "centre_eV": -2.19, "lower_mark_eV": -6.7, "upper_mark_eV": -0.3}, "La 4f": {"electrons_per_atom": 0.2, "centre_eV": -1.66, "lower_mark_eV": -4.6, "upper_mark_eV": -0.2}, "Ni 3d": {"electrons_per_atom": 8.9, "centre_eV": -1.48, "lower_mark_eV": -2.3, "upper_mark_eV": -0.6}, "Pd 4d": {"electrons_per_atom": 9.3, "centre_eV": -3.48, "lower_mark_eV": -4.7, "upper_mark_eV": -2.0}, "Sn 5s": {"electrons_per_atom": 1.4, "centre_eV": -7.69, "lower_mark_eV": -9.4, "upper_mark_eV": -2.7}, "Sn 5p": {"electrons_per_atom": 2.8, "centre_eV": -2.86, "lower_mark_eV": -5.5, "upper_mark_eV": -0.5}}, "states_at_the_fermi_level_per_eV_per_atom": 0.58, "mean_states_per_eV_per_atom_in_ranges_from_the_fermi_level": {"−1.5 to 0 eV": 0.79, "−0.3 to 0 eV": 0.61, "0 to 0.3 eV": 0.51, "0 to 1.5 eV": 0.42}, "shares_at_the_fermi_level_percent": {"Sn 5p": 31, "La 5d": 29, "Ni 3d": 15, "Pd 4d": 13, "Sn 5s": 4, "La 4f": 3, "the rest": 6}, "states_at_the_fermi_level_per_eV_per_atom_of_its_element": {"La 5d": 0.84, "La 4f": 0.097, "Ni 3d": 0.85, "Pd 4d": 0.24, "Sn 5s": 0.052, "Sn 5p": 0.44}}, "ground_state": {"method": "r²SCAN", "program": "our DFT code", "energy_above_hull_meV_per_atom": 24, "magnetic_order": "none"}, "notes_on_the_results": {"notes": ["Within 1.5 eV of the Fermi level the density of states, per eV and atom and averaged over about 0.1 eV, is highest (1.26) at −1.30 eV. It stays above half of that from −2.18 to −1.02 eV, which reaches beyond those 1.5 eV. Within 1.5 eV of the Fermi level it is lowest (0.27) at +1.20 eV."]}, "run_times": {"this_property": ["Our DFT code, r²SCAN single point with density of states (10 atoms, 256 k-points, 1,372-point k-mesh for the density of states): 39 s on 16 vCPUs (AMD EPYC)."]}}